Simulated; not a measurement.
{"material": "Sc(0001) on AlF₃(11−20) (rhombohedral trifluoride structure)", "family": "metal films on ceramics with which they would react", "design": {"metal": "Sc(0001)", "substrate": "AlF3(11-20)"}, "interface": "Sc(0001) on AlF₃(11−20) (rhombohedral trifluoride structure)", "metal_structure": "hcp", "model": "A clean film on a clean face, at 0 K. It is strained to a common cell with at least six of its atoms to a layer, and never to a smaller one or a multiple of that, even where the two lattices match, so it usually meets the face at many different sites. The work of adhesion is the work to part them, or twice the metal's surface energy if that is less. The contact angle follows from it by the Young–Dupré equation.", "method": "r²SCAN+rVV10 with PAW at 450 eV, in the DFT code. The learned potential PET-MAD searched for the face's reconstruction and the film's placing, and DFT relaxed the lowest that it found, with the ceramic's lower half held and the film's outer layers rigid. There is no dipole correction. Each material's crystal and surface energy, and an insulator's band edges, were calculated once beforehand, and aren't among this design's timed runs.", "check_against_measurements": {"summary": "This method failed its check. On 45 pairs that would react, changes in the work of adhesion were 1.3 J/m² from those of liquid drops, mostly read at second hand, where 0.45 was allowed and predicting none gives 0.94. Under half of the large changes had the right sign. The drops' works were divided by 0.78, for temperature. A real drop lies on the products of its reaction, while this film lies on the unreacted crystal. The angle was not scored, and the height and any barrier are unchecked.", "properties": {}}, "caution": "Some of these results are doubtful; see the notes after them.", "work_of_adhesion_J_per_m2": 1.57, "work_to_part_J_per_m2": 1.57, "work_to_part_before_sides_relax_J_per_m2": 4.24, "work_to_part_by_PET_MAD_J_per_m2": 1.37, "given_back_as_sides_relax_J_per_m2": {"film": 0.06, "ceramic": 2.61}, "contact_angle_degrees": 87, "metal_surface_energy_J_per_m2": 1.5, "ceramic_surface_energy_mean_of_both_faces_J_per_m2": 1.27, "first_layer_above_highest_ceramic_atom_angstrom": 1.01, "first_layer_to_nearest_ceramic_atom": {"Sc–F": {"least_angstrom": 2.06, "mean_angstrom": 2.24, "film_atoms": 11, "film_atoms_near_the_least": 10, "near_means_within_angstrom": 0.35}, "Sc–Al": {"least_angstrom": 2.91, "mean_angstrom": 3.11, "film_atoms": 11, "film_atoms_near_the_least": 9, "near_means_within_angstrom": 0.35}}, "in_the_top_angstrom_of_a_cell_of_the_bare_face": "3 F", "area_angstrom2": 103.9, "film_principal_strains": [0.0038, -0.0137], "angle_as_laid_between_film_shortest_in_plane_bond_and_face_shortest_repeat_degrees": 11.1, "k_mesh": [3, 2, 1], "electron_barrier_with_HSE06_edges_eV": 2.8, "ceramic_HSE06_gap_on_its_mesh_eV": 10.71, "barrier_range_over_the_middle_atoms_eV": 1.21, "barrier_definition": "The bulk's HSE06 conduction edge, lined up on the electrostatic potential at the slab's middle atoms, less the slab's r²SCAN+rVV10 Fermi level. The range is the span of those atoms' line-ups. That span is between single sites of a thin, relaxed slab, and isn't the mean's error. In 173 test designs the innermost atoms alone moved the mean by at most about 0.25 eV.", "bulk_HSE06_and_r2SCAN_edges_seconds_on_16_CPUs": 45, "crystals": ["AlF₃ is indexed in R-3c, with a = 4.802 Å, c = 12.491 Å, as DFT relaxed it. It started from the Crystallography Open Database's entry 1000467, which PET-MAD relaxed first."], "structure_relaxed_by_PET_MAD": {"cell_angstrom": [[-7.217, -4.994, 0.0], [6.366, -9.988, 0.0], [0.0, 0.0, 29.911]], "elements": ["F", "F", "F", "F", "F", "F", "F", "F", "F", "Al", "Al", "Al", "Al", "Al", "Al", "F", "F", "F", "F", "F", "F", "F", "F", "F", "F", "F", "F", "F", "F", "F", "F", "F", "F", "Al", "Al", "Al", "Al", "Al", "Al", "F", "F", "F", "F", "F", "F", "F", "F", "F", "F", "F", "F", "F", "F", "F", "F", "F", "F", "Al", "Al", "Al", "Al", "Al", "Al", "F", "F", "F", "F", "F", "F", "F", "F", "F", "F", "F", "F", "F", "F", "F", "F", "F", "F", "Al", "Al", "Al", "Al", "Al", "Al", "F", "F", "F", "F", "F", "F", "F", "F", "F", "Sc", "Sc", "Sc", "Sc", "Sc", "Sc", "Sc", "Sc", "Sc", "Sc", "Sc", "Sc", "Sc", "Sc", "Sc", "Sc", "Sc", "Sc", "Sc", "Sc", "Sc", "Sc", "Sc", "Sc", "Sc", "Sc", "Sc", "Sc", "Sc", "Sc", "Sc", "Sc", "Sc", "Sc", "Sc", "Sc", "Sc", "Sc", "Sc", "Sc", "Sc", "Sc", "Sc", "Sc"], "positions_angstrom": [[-4.504, -9.116, 5.5], [-4.22, -4.122, 5.5], [2.43, -9.116, 5.5], [0.468, -0.872, 5.5], [-0.1, -10.86, 5.5], [0.184, -5.866, 5.5], [-2.302, -9.988, 6.392], [-2.018, -4.994, 6.392], [4.632, -9.988, 6.392], [-0.555, -10.045, 6.85], [-0.271, -5.051, 6.85], [0.013, -0.057, 6.85], [-4.048, -9.931, 6.85], [-3.765, -4.937, 6.85], [2.885, -9.931, 6.85], [1.449, -4.995, 7.476], [-5.485, -4.995, 7.476], [1.165, -9.989, 7.476], [-0.776, -8.458, 7.646], [-0.492, -3.464, 7.646], [-1.059, -13.452, 7.646], [-3.543, -6.525, 7.646], [3.107, -11.519, 7.646], [3.391, -6.525, 7.646], [-0.717, -6.025, 8.249], [-0.434, -1.031, 8.249], [-1.001, -11.019, 8.249], [-3.602, -8.957, 8.248], [-3.318, -3.963, 8.248], [3.332, -8.957, 8.248], [1.591, -2.497, 8.707], [1.024, -12.485, 8.707], [1.307, -7.491, 8.707], [-3.899, -7.464, 9.167], [2.751, -12.458, 9.167], [3.034, -7.464, 9.167], [-0.419, -7.519, 9.167], [-0.136, -2.525, 9.167], [-0.703, -12.513, 9.167], [-2.159, -7.491, 9.636], [-1.876, -2.497, 9.636], [4.774, -7.491, 9.636], [0.124, -3.998, 10.129], [-0.444, -13.987, 10.129], [-0.16, -8.992, 10.129], [-4.158, -5.99, 10.129], [2.492, -10.984, 10.129], [2.776, -5.99, 10.129], [-4.288, -8.486, 10.636], [-4.019, -3.458, 10.637], [2.631, -8.448, 10.644], [0.249, -1.525, 10.647], [-0.315, -11.497, 10.648], [-0.025, -6.524, 10.64], [-2.296, -9.991, 11.152], [-2.01, -4.952, 11.01], [4.639, -9.971, 11.094], [-0.559, -9.984, 11.599], [-0.3, -5.004, 11.535], [0.011, -0.019, 11.587], [-4.046, -9.997, 11.575], [-3.735, -4.994, 11.518], [2.911, -9.946, 11.536], [1.42, -5.011, 12.075], [-5.461, -4.975, 12.059], [1.195, -10.025, 12.07], [-0.791, -8.522, 12.672], [-0.587, -3.553, 12.615], [-1.15, -13.488, 12.527], [-3.361, -6.484, 12.467], [3.32, -11.445, 12.554], [3.402, -6.509, 12.576], [-0.79, -5.971, 12.982], [-0.394, -1.039, 13.075], [-0.933, -10.985, 13.087], [-3.649, -9.028, 13.052], [-3.287, -3.982, 12.958], [3.251, -9.027, 13.067], [-5.545, -7.431, 12.96], [1.052, -12.51, 13.343], [1.253, -7.474, 13.539], [-4.004, -7.459, 13.874], [2.719, -12.473, 13.786], [2.959, -7.528, 14.024], [-0.453, -7.33, 14.063], [0.195, -2.576, 13.934], [-0.664, -12.527, 13.987], [-2.249, -7.564, 14.462], [-2.693, -3.195, 15.138], [-2.468, -12.538, 14.462], [-4.164, -5.804, 14.698], [2.336, -11.236, 15.06], [2.829, -5.883, 15.011], [-1.448, -0.384, 15.619], [-0.231, -14.123, 14.744], [-0.332, -8.978, 15.282], [-2.296, -8.401, 16.563], [-3.142, -11.675, 16.643], [-0.833, -13.934, 16.698], [1.536, -16.253, 16.579], [-6.338, -12.547, 16.694], [-4.0, -14.758, 16.638], [-1.61, -17.063, 16.67], [-5.572, -9.326, 16.324], [-7.232, -15.672, 16.652], [-4.866, -17.893, 16.882], [-2.28, -20.251, 16.542], [-4.239, -8.036, 19.112], [-5.028, -11.162, 19.172], [-2.671, -13.444, 19.224], [-0.239, -15.732, 19.17], [-8.238, -12.098, 19.129], [-5.866, -14.376, 19.176], [-3.466, -16.632, 19.222], [-1.036, -18.932, 19.107], [-1.843, -10.256, 19.125], [0.53, -12.533, 19.254], [-4.241, -19.839, 19.138], [-2.367, -8.45, 21.819], [-3.178, -11.629, 21.819], [-0.786, -13.899, 21.819], [1.607, -16.169, 21.819], [-6.381, -12.537, 21.819], [-3.989, -14.807, 21.819], [-1.596, -17.077, 21.819], [-5.57, -9.358, 21.819], [-7.192, -15.715, 21.819], [-4.8, -17.985, 21.819], [-2.407, -20.255, 21.819], [-4.232, -7.996, 24.411], [-5.043, -11.175, 24.411], [-2.651, -13.445, 24.411], [-0.258, -15.715, 24.411], [-8.246, -12.083, 24.411], [-5.854, -14.353, 24.411], [-3.462, -16.623, 24.411], [-1.069, -18.893, 24.411], [-1.84, -10.267, 24.411], [0.552, -12.537, 24.411], [-4.273, -19.801, 24.411]]}, "structure_relaxed_by_DFT": {"cell_angstrom": [[-7.217, -4.994, 0.0], [6.366, -9.988, 0.0], [0.0, 0.0, 29.911]], "elements": ["F", "F", "F", "F", "F", "F", "F", "F", "F", "Al", "Al", "Al", "Al", "Al", "Al", "F", "F", "F", "F", "F", "F", "F", "F", "F", "F", "F", "F", "F", "F", "F", "F", "F", "F", "Al", "Al", "Al", "Al", "Al", "Al", "F", "F", "F", "F", "F", "F", "F", "F", "F", "F", "F", "F", "F", "F", "F", "F", "F", "F", "Al", "Al", "Al", "Al", "Al", "Al", "F", "F", "F", "F", "F", "F", "F", "F", "F", "F", "F", "F", "F", "F", "F", "F", "F", "F", "Al", "Al", "Al", "Al", "Al", "Al", "F", "F", "F", "F", "F", "F", "F", "F", "F", "Sc", "Sc", "Sc", "Sc", "Sc", "Sc", "Sc", "Sc", "Sc", "Sc", "Sc", "Sc", "Sc", "Sc", "Sc", "Sc", "Sc", "Sc", "Sc", "Sc", "Sc", "Sc", "Sc", "Sc", "Sc", "Sc", "Sc", "Sc", "Sc", "Sc", "Sc", "Sc", "Sc", "Sc", "Sc", "Sc", "Sc", "Sc", "Sc", "Sc", "Sc", "Sc", "Sc", "Sc"], "positions_angstrom": [[-4.504, -9.116, 5.5], [-4.22, -4.122, 5.5], [2.43, -9.116, 5.5], [0.468, -0.872, 5.5], [-0.1, -10.86, 5.5], [0.184, -5.866, 5.5], [-2.302, -9.988, 6.392], [-2.018, -4.994, 6.392], [4.632, -9.988, 6.392], [-0.555, -10.045, 6.85], [-0.271, -5.051, 6.85], [0.013, -0.057, 6.85], [-4.048, -9.931, 6.85], [-3.765, -4.937, 6.85], [2.885, -9.931, 6.85], [1.449, -4.995, 7.476], [-5.485, -4.995, 7.476], [1.165, -9.989, 7.476], [-0.776, -8.458, 7.646], [-0.492, -3.464, 7.646], [-1.059, -13.452, 7.646], [-3.543, -6.525, 7.646], [3.107, -11.519, 7.646], [3.391, -6.525, 7.646], [-0.717, -6.025, 8.249], [-0.434, -1.031, 8.249], [-1.001, -11.019, 8.249], [-3.602, -8.957, 8.248], [-3.318, -3.963, 8.248], [3.332, -8.957, 8.248], [1.591, -2.497, 8.707], [1.024, -12.485, 8.707], [1.307, -7.491, 8.707], [-3.899, -7.464, 9.167], [2.751, -12.458, 9.167], [3.034, -7.464, 9.167], [-0.419, -7.519, 9.167], [-0.136, -2.525, 9.167], [-0.703, -12.513, 9.167], [-2.159, -7.491, 9.636], [-1.876, -2.497, 9.636], [4.774, -7.491, 9.636], [0.124, -3.998, 10.129], [-0.444, -13.987, 10.129], [-0.16, -8.992, 10.129], [-4.158, -5.99, 10.129], [2.492, -10.984, 10.129], [2.776, -5.99, 10.129], [-4.28, -8.496, 10.608], [-4.019, -3.478, 10.602], [2.63, -8.464, 10.609], [0.254, -1.502, 10.61], [-0.315, -11.482, 10.617], [-0.02, -6.505, 10.604], [-2.288, -9.988, 11.125], [-2.012, -4.958, 10.988], [4.64, -9.977, 11.045], [-0.561, -9.988, 11.629], [-0.3, -5.001, 11.544], [0.002, 0.001, 11.593], [-4.027, -9.992, 11.606], [-3.729, -4.998, 11.544], [2.925, -9.94, 11.55], [1.434, -4.99, 12.05], [-5.465, -4.975, 12.035], [1.201, -10.024, 12.049], [-0.807, -8.536, 12.685], [-0.575, -3.528, 12.566], [-1.171, -13.466, 12.488], [-3.375, -6.47, 12.487], [3.321, -11.443, 12.538], [3.433, -6.481, 12.59], [-0.793, -5.974, 12.939], [-0.414, -1.048, 13.01], [-0.927, -11.011, 13.062], [-3.606, -8.975, 13.023], [-3.272, -3.948, 12.922], [3.3, -9.004, 13.016], [-5.541, -7.415, 12.973], [1.049, -12.554, 13.239], [1.279, -7.467, 13.251], [-3.997, -7.44, 13.939], [2.678, -12.448, 13.779], [2.897, -7.533, 14.034], [-0.345, -7.31, 14.043], [0.172, -2.538, 13.898], [-0.639, -12.555, 14.006], [-2.203, -7.454, 14.499], [-2.828, -3.201, 15.136], [-2.469, -12.506, 14.487], [-4.142, -5.774, 14.724], [2.308, -11.157, 14.956], [2.866, -5.779, 14.988], [-1.487, -0.474, 15.551], [-0.277, -14.232, 14.607], [-0.448, -9.074, 15.314], [-2.326, -8.534, 16.465], [-3.252, -11.737, 16.621], [-0.923, -14.022, 16.548], [1.489, -16.31, 16.582], [-6.419, -12.635, 16.734], [-4.056, -14.781, 16.512], [-1.7, -17.157, 16.679], [-5.66, -9.358, 16.152], [-7.268, -15.758, 16.583], [-4.953, -17.979, 16.872], [-2.355, -20.395, 16.477], [-4.267, -8.143, 19.116], [-5.069, -11.261, 19.2], [-2.699, -13.522, 19.115], [-0.252, -15.817, 19.147], [-8.321, -12.213, 19.102], [-5.863, -14.479, 19.143], [-3.474, -16.706, 19.21], [-1.041, -19.05, 19.017], [-1.862, -10.342, 19.082], [0.481, -12.64, 19.262], [-4.252, -19.916, 19.121], [-2.389, -8.512, 21.753], [-3.2, -11.69, 21.753], [-0.808, -13.96, 21.753], [1.584, -16.23, 21.753], [-6.404, -12.598, 21.753], [-4.011, -14.868, 21.753], [-1.619, -17.138, 21.753], [-5.593, -9.42, 21.753], [-7.214, -15.776, 21.753], [-4.822, -18.046, 21.753], [-2.43, -20.316, 21.753], [-4.254, -8.058, 24.346], [-5.065, -11.236, 24.346], [-2.673, -13.506, 24.346], [-0.281, -15.776, 24.346], [-8.269, -12.144, 24.346], [-5.876, -14.414, 24.346], [-3.484, -16.684, 24.346], [-1.092, -18.954, 24.346], [-1.862, -10.328, 24.346], [0.53, -12.598, 24.346], [-4.295, -19.862, 24.346]]}, "notes_on_the_results": {"warnings": ["This interface has reacted: the film has pulled 2 F out of place, breaking each one's shortest bond to the ceramic. So these works are not those of an intact interface.", "The ceramic's top, from which the height is taken, is at its highest F, and 0.31 Å above the bare face's. Of the atoms in its outer 1 Å, 4 of 9 F have risen by 0.13 to 0.78 Å and 4 of 9 F have sunk by 0.25 to 0.63 Å. The rest have kept their heights within 0.1 Å.", "By PET-MAD's energies of known phases, these two would react, by 0.44 eV an atom. This is their contact before any new phase has grown."]}, "run_times": ["search of a film's placings with PET-MAD (140 atoms): 157 s on 16 vCPUs (Intel Xeon).", "r²SCAN+rVV10 relaxation of a slab, 6 runs (44 to 140 atoms): 46 to 1,052 s each on 16 vCPUs (Intel Xeon).", "r²SCAN+rVV10 levels of a slab (140 atoms): 76 s on 16 vCPUs (Intel Xeon)."]}